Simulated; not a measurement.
{"subject": "Segregation of Mg in place of Si to the (211) twin boundary of WSi2 (C11b)", "series": ["Guests in place of Si at the (211) twin boundary of WSi2 (C11b), in which the guest changes", "Mg in place of Si at the grain boundaries of WSi2 (C11b), in which the boundary changes"], "method": "Plane-wave PAW r²SCAN, at a cutoff of 330 eV, with no spin–orbit coupling, zero-point energy or entropy. The periodic cell has 162 sites and one guest for every 0.85 nm² of the boundary, 8.4 Å from its images. Its size is fixed, and its second boundary, whose atoms are held, is 12.9 Å away. The learned potential PET-MAD proposed forms at the boundary from 47 starts. r²SCAN relaxed 6 of those forms, mostly the likeliest to be lowest. The perfect crystal, in a cell of 81 sites, was searched likewise. Throughout, the perfect crystal included, the guest replaces one Si atom. It may prefer another sort of site, which isn't compared here. A guest beside a vacancy wasn't tried, and a large one may lie lower there. Relaxations ran to 0.015 eV/Å, looser than the program's default, on 4 k-points with a Gaussian smearing of 0.25 eV. Each energy is a single point on 27 k-points, at a smearing of 0.15 eV, with a search for lower electronic states, extrapolated to no smearing. In those the program solves a few k-points and interpolates to the rest, which isn't its default, and the search's trials take a coarser mesh. The other cells' meshes are about as dense. The other methods are such single points on r²SCAN's lowest structures, scaled to their own volume of WSi2: PBEsol (330 eV, lengths × 0.9988) and RPBE (330 eV, lengths × 1.011). Neighbours are an element's atoms up to 1.25 times as far as its nearest. A segregation energy is a form's energy less that of the guest's lowest form in the perfect crystal, so a negative one means that the boundary binds it. The perfect crystal's lowest form was also relaxed in r²SCAN in a cell of 432 sites. That changes its lowest energy by -0.25 eV in r²SCAN, -0.20 eV in PBEsol and -0.20 eV in RPBE, and the segregation energies count from there. Whether the guest would dissolve or precipitate isn't tested.", "known_errors": "In our tests on 6 cases in conducting compounds, twice the area moved the lowest segregation energy by 0.03 eV on average (3% of the mean size, and at most 0.05 eV), and the change in the work of separation by 0.02 eV on average (2% of the mean size, and at most 0.03 eV). Harder searches on other potentials found a form over 0.05 eV lower, in the bulk or at the boundary, in 1 of 20 random cases, and on the faces in 1 of 20. The wider cells were of NiAl, RuAl and TiN, the searches were in those, ZrN and TaN, and neither had a silicide or an antisite. In MoSi2 and WSi2 a defect's energy can converge slowly with the cell's size. So a weak binding's sign may differ at a lower coverage. ", "lab_check": "Too few measurements could be compared to pass or fail our segregation energies in conducting compounds. Against the only one, a loosely measured free energy in NiAl, r²SCAN bound the guest too strongly, by 438% of the measured size.", "clean_boundary": {"method": "r²SCAN", "crystal": "C11b", "disorientation_deg": 42.16, "energy_J_m2": 1.596, "excess_volume_A": 0.22, "work_of_separation_J_m2": 3.33, "roomiest_hole_radius_A": 2.23, "roomiest_hole_radius_in_the_bulk_A": 1.74, "repeat_in_coincidence_cells": 1, "found_by": "A search of 1,173 trials on interatomic potentials, ranked by the learned PET-MAD, varied the grains' slide, the boundary's number of atoms and its repeat, at the crystal's composition. r²SCAN relaxed the lowest candidates, and this is the lowest of those that ended soundly, or the simplest that ties with it."}, "in_the_perfect_crystal": [{"form": "in place of Si", "r²SCAN": {"site_without_the_guest": {"neighbours": "9 Si at a mean 2.88 Å and 5 W at a mean 2.61 Å", "Voronoi_volume_A3": 13.4}, "guest_to_neighbours_A": {"Si": [2.58, 2.62, 2.62, 2.62, 2.62, 3.17, 3.17, 3.17, 3.17], "W": [2.66, 2.71, 2.71, 2.71, 2.71]}, "guest_Voronoi_volume_A3": 13.9, "largest_move_of_the_host_A": 0.08, "guest_Bader_charge_e": 1.58}}], "at_the_boundary": [{"form": "in place of Si, on the plane (the roomiest site)", "such_places_per_nm2": 3.51, "r²SCAN": {"site_without_the_guest": {"neighbours": "7 Si at a mean 2.82 Å and 6 W at a mean 2.87 Å", "Voronoi_volume_A3": 15.3}, "guest_to_neighbours_A": {"Si": [2.55, 2.7, 2.7, 2.7, 2.7, 3.13, 3.14], "W": [2.76, 2.76, 2.77, 2.81, 3.23, 3.23]}, "guest_Voronoi_volume_A3": 15.8, "largest_move_of_the_host_A": 0.12, "guest_Bader_charge_e": 1.61, "segregation_energy_eV": -1.2}}, {"form": "in place of Si, 2.5 Å from the plane", "such_places_per_nm2": 7.02, "r²SCAN": {"site_without_the_guest": {"neighbours": "8 Si at a mean 2.84 Å and 5 W at a mean 2.64 Å", "Voronoi_volume_A3": 13.9}, "guest_to_neighbours_A": {"Si": [2.57, 2.6, 2.63, 2.7, 2.7, 2.94, 3.08], "W": [2.66, 2.69, 2.75, 2.78, 2.82]}, "guest_Voronoi_volume_A3": 14.5, "largest_move_of_the_host_A": 0.1, "guest_Bader_charge_e": 1.59, "segregation_energy_eV": -0.09}}, {"form": "in place of Si, 1.2 Å from the plane", "such_places_per_nm2": 7.02, "r²SCAN": {"site_without_the_guest": {"neighbours": "5 Si at a mean 2.59 Å and 4 W at a mean 2.59 Å", "Voronoi_volume_A3": 13.9}, "guest_to_neighbours_A": {"Si": [2.47, 2.57, 2.59, 2.65, 2.65, 3.07], "W": [2.67, 2.67, 2.71, 2.82]}, "guest_Voronoi_volume_A3": 14.7, "largest_move_of_the_host_A": 0.19, "guest_Bader_charge_e": 1.58, "segregation_energy_eV": -0.06}}, {"form": "in place of Si, 2.0 Å from the plane", "such_places_per_nm2": 7.02, "r²SCAN": {"site_without_the_guest": {"neighbours": "5 Si at a mean 2.57 Å and 5 W at a mean 2.61 Å", "Voronoi_volume_A3": 13.4}, "guest_to_neighbours_A": {"Si": [2.45, 2.55, 2.59, 2.61, 2.65], "W": [2.66, 2.68, 2.69, 2.72, 2.82]}, "guest_Voronoi_volume_A3": 14.1, "largest_move_of_the_host_A": 0.14, "guest_Bader_charge_e": 1.58, "segregation_energy_eV": 0.21}}, {"form": "in place of Si, 3.4 Å from the plane", "such_places_per_nm2": 7.02, "r²SCAN": {"site_without_the_guest": {"neighbours": "5 Si at a mean 2.58 Å and 5 W at a mean 2.60 Å", "Voronoi_volume_A3": 13.2}, "guest_to_neighbours_A": {"Si": [2.53, 2.56, 2.57, 2.6, 2.64, 3.12, 3.12], "W": [2.66, 2.67, 2.7, 2.71, 2.71]}, "guest_Voronoi_volume_A3": 13.7, "largest_move_of_the_host_A": 0.09, "guest_Bader_charge_e": 1.58, "segregation_energy_eV": 0.38}}, {"form": "in place of Si, on the plane (the tightest site)", "such_places_per_nm2": 3.51, "r²SCAN": {"site_without_the_guest": {"neighbours": "5 Si at a mean 2.59 Å and 4 W at a mean 2.48 Å", "Voronoi_volume_A3": 13.2}, "guest_to_neighbours_A": {"Si": [2.45, 2.45, 2.56, 2.73, 2.73], "W": [2.56, 2.58, 2.62, 2.62]}, "guest_Voronoi_volume_A3": 14.1, "largest_move_of_the_host_A": 0.11, "guest_Bader_charge_e": 1.55, "segregation_energy_eV": 0.61}}], "lowest_form": {"segregation_energy_eV": {"r²SCAN": -1.2, "PBEsol": -1.1, "RPBE": -1.04}, "agreement": "The methods agree on the sign. In r²SCAN, PBEsol and RPBE the boundary binds the guest. They span 0.16 eV, or 13% of the largest."}, "cohesion": {"method": "The cell is parted at the weakest cut that was found for the clean boundary (others may be as weak) by 13 Å of vacuum, with a dipole correction, and relaxed. The change in the work of separation is the guest's energy on the faces less that in its lowest form at the boundary (Rice and Wang's measure), so a positive one strengthens it and a negative one embrittles it. This is ideal brittle parting, with no plasticity, and it matters only as far as the guest gathers there. r²SCAN relaxed 3 of the potential's forms on the faces.", "lab_check": "Too few measurements could be compared to pass or fail our changes to cohesion in conducting compounds. r²SCAN had the right sign for 0 of 2 guests that mechanical tests find to strengthen NiAl's boundaries, or for 2 of 2 with the guest left where the cut finds it. No other compound was checked.", "with_the_guest_in_its_lowest_form_on_or_just_under_either_face": {"form": "in place of Si, 0.5 Å beneath the outermost plane of a face that ends in Si, though open to the vacuum", "r²SCAN": {"site_without_the_guest": {"neighbours": "4 Si at a mean 2.59 Å and 4 W at a mean 2.61 Å"}, "guest_off_that_site_A": 0.93, "guest_to_neighbours_A": {"Si": [2.66, 2.69, 2.72, 2.85], "W": [2.86, 2.88, 2.96, 3.52]}, "largest_move_of_the_host_A": 0.23, "guest_Bader_charge_e": 1.57, "change_in_work_function_eV": -0.13, "segregation_energy_eV": -0.48}, "change_in_work_of_separation_eV_per_guest": {"r²SCAN": 0.72, "PBEsol": 0.5, "RPBE": 0.52}, "at_this_coverage": {"r²SCAN": {"J_m2": 0.13, "percent_of_the_clean_work": 4.1}}, "agreement": "The methods agree on the sign. In r²SCAN, PBEsol and RPBE it raises the work of separation of the boundary. They span 0.22 eV, or 31% of the largest."}, "with_the_guest_left_where_that_cut_finds_it": {"form": "in place of Si, in the outermost plane of a face that ends in Si", "r²SCAN": {"site_without_the_guest": {"neighbours": "4 Si at a mean 2.55 Å and 4 W at a mean 2.62 Å"}, "guest_off_that_site_A": 0.94, "guest_to_neighbours_A": {"Si": [2.59, 2.64, 2.69], "W": [2.81, 2.93, 2.95]}, "largest_move_of_the_host_A": 0.15, "guest_Bader_charge_e": 1.55, "change_in_work_function_eV": -0.33, "segregation_energy_eV": -0.37}, "change_in_work_of_separation_eV_per_guest": {"r²SCAN": 0.83, "PBEsol": 0.62, "RPBE": 0.68}, "at_this_coverage": {"r²SCAN": {"J_m2": 0.16, "percent_of_the_clean_work": 4.7}}, "agreement": "The methods agree on the sign. In r²SCAN, PBEsol and RPBE it raises the work of this parting, which isn't the easiest. They span 0.21 eV, or 25% of the largest."}}, "structure": {"about": "The lowest form at the boundary, relaxed in r²SCAN, in Å, from the guest outwards. The boundary is normal to z.", "cell": [[9.336, 3.967, 0.0], [-2.873, 7.935, 0.0], [0.0, 0.0, 25.862]], "atoms": "Mg 0.00 0.00 0.00; Si 2.20 -1.30 0.00; Si 0.30 2.39 1.22; Si 0.30 2.39 -1.21; Si -1.84 -1.54 -1.23; Si -1.84 -1.54 1.23; W -1.96 1.06 -1.62; W -1.97 1.06 1.62; W 2.47 1.26 0.00; W 0.21 -2.80 0.00; Si 0.97 -1.77 -2.40; Si 0.97 -1.77 2.40; W 1.02 0.79 2.97; W 1.02 0.79 -2.97; Si -1.12 -0.60 -3.42; Si -1.12 -0.60 3.42; Si 3.16 -0.34 -1.98; Si 3.16 -0.34 1.98; Si -2.84 2.69 0.00; Si 2.12 3.92 0.00; Si -1.16 1.93 -3.88; Si -1.16 1.93 3.88; W -1.14 -3.18 -2.98; W -1.14 -3.18 2.98; Si -2.17 -3.97 0.00; Si -4.04 -0.34 -2.01; Si -4.04 -0.34 2.01; Si 3.13 2.20 2.44; Si 3.13 2.20 -2.44; Si -1.88 3.62 -2.00; Si -1.88 3.62 2.00; W 3.16 -2.97 -1.57; W 3.16 -2.97 1.57; Si 1.03 3.35 -3.43; Si 1.03 3.35 3.43; W -4.83 1.22 0.00; Si 4.39 2.69 0.00; Si 1.73 -0.89 -4.84; Si 1.73 -0.89 4.84; W -4.01 -2.94 -1.58; W -4.01 -2.94 1.58; Si -4.05 2.20 -2.47; Si -4.05 2.20 2.47; Si -3.30 -2.04 -3.87; Si -3.30 -2.04 3.87; W -3.31 0.53 -4.38; W -3.31 0.53 4.38; Si 5.36 -1.56 -1.23; Si 5.36 -1.57 1.23; Si -0.44 -2.30 -5.27; Si -0.44 -2.30 5.27; Si 1.71 1.66 -5.27; Si 1.71 1.66 5.27; W -0.43 0.27 -5.78; W -0.43 0.26 5.78; W 1.73 -3.43 -4.36; W 1.73 -3.43 4.36; Si 3.87 -2.04 -3.86; Si 3.87 -2.04 3.86; W 3.88 0.53 4.34; W 3.88 0.53 -4.34; W 3.17 4.76 -2.98; W 3.17 4.76 2.98; Si -3.28 -4.57 -3.43; Si -3.28 -4.58 3.43; Si -3.30 3.09 -4.85; Si -3.30 3.09 4.85; Si -2.58 -1.13 -6.24; Si -2.58 -1.13 6.24; Si -0.43 2.84 -6.23; Si -0.43 2.84 6.23; Si 3.88 3.08 -4.85; Si 3.88 3.08 4.85; Si -2.59 1.40 -6.70; Si -2.59 1.40 6.71; W -2.59 -3.70 -5.78; W -2.59 -3.70 5.78; W 1.72 4.23 -5.78; W 1.72 4.23 5.78; W 2.44 0.00 7.17; W 2.44 0.00 -7.17; Si 2.44 -2.56 -6.70; Si 2.44 -2.56 6.70; Si -5.47 1.66 -5.28; Si -5.47 1.66 5.28; Si 0.29 -1.39 -7.67; Si 0.29 -1.39 7.67; Si 4.60 -1.13 -6.23; Si 4.60 -1.14 6.23; Si 0.28 1.15 -8.09; Si 0.28 1.15 8.09; W 0.29 -3.96 -7.17; W 0.29 -3.96 7.17; Si 4.59 1.40 -6.70; Si 4.59 1.40 6.70; Si 2.45 2.57 -7.66; Si 2.45 2.57 7.66; W -4.74 0.00 -7.18; W -4.74 0.00 7.18; Si -1.87 -2.81 -8.09; Si -1.87 -2.82 8.09; W -1.87 -0.26 -8.60; W -1.87 -0.26 8.60; W 0.29 3.70 -8.59; W 0.29 3.70 8.60; Si -1.86 -5.36 -7.67; Si -1.86 -5.36 7.67; Si -1.86 2.31 -9.07; Si -1.86 2.31 9.07; Si 3.16 -1.66 -9.07; Si 3.16 -1.66 9.07; Si 2.43 5.12 -8.09; Si 2.43 5.12 8.09; W 0.99 -0.52 -9.98; W 0.99 -0.52 9.98; Si 0.98 -3.09 9.51; Si 0.98 -3.09 -9.51; Si 3.13 0.88 9.51; Si 3.13 0.88 -9.51; Si -4.02 -1.66 -9.07; Si -4.02 -1.66 9.07; W 5.31 -0.26 -8.60; W 5.31 -0.26 8.60; Si -4.05 0.88 9.51; Si -4.05 0.88 -9.51; Si -1.12 -1.93 10.49; Si -1.12 -1.93 -10.49; Si 1.04 2.04 -10.49; Si 1.04 2.04 10.49; W -1.16 -4.49 -9.98; W -1.16 -4.49 9.98; Si -1.14 0.61 -10.94; W 3.15 3.45 9.98; Si -1.14 0.61 10.94; W 3.15 3.45 -9.98; W -3.29 -0.75 -11.36; W -3.29 -0.75 11.36; W -1.14 3.21 -11.36; W -1.14 3.21 11.36; Si 1.02 4.58 -10.94; Si 1.02 4.58 10.94; Si -3.29 -3.35 -10.94; Si -3.29 -3.35 10.94; W 3.89 -0.75 -11.36; W 3.89 -0.75 11.36; Si 1.70 -2.14 -11.72; Si 1.70 -2.14 11.72; Si 6.06 -1.93 -10.49; Si 6.07 -1.93 10.49; Si -3.32 1.83 -11.72; Si -3.32 1.83 11.72; Si 3.86 1.83 -11.72; Si 3.86 1.83 11.72; W -0.35 -0.95 12.93; Si -0.18 1.55 12.93; Si 2.05 0.28 12.93; Si -2.33 -2.42 12.93; W 1.80 3.02 12.93; Si -0.10 -3.69 12.93; Si -5.13 0.28 12.93; Si 4.85 -2.42 12.93; W -2.51 -4.92 12.93"}, "run_times": ["relaxations with the learned potential PET-MAD, which propose the guest's sites, 3 runs (81 to 162 atoms): 58 to 185 s each on 16 vCPUs (AMD EPYC, Intel Xeon).", "r²SCAN relaxation, 16 runs (81 to 162 atoms): 35 to 447 s each on 8 vCPUs (AMD EPYC, AMD EPYC 9755, Intel Xeon).", "r²SCAN single point, with a search for lower electronic states, in the DFT code, 4 runs (81 atoms): 169 to 256 s each on 8 vCPUs (AMD EPYC).", "PBEsol stresses of the perfect crystal, for its lattice, in the DFT code (3 atoms): 22 s on 16 vCPUs (AMD EPYC).", "PBEsol single point, with a search for lower electronic states, in the DFT code, 4 runs (81 atoms): 83 to 322 s each on 8 vCPUs (AMD EPYC, Intel Xeon).", "RPBE stresses of the perfect crystal, for its lattice, in the DFT code (3 atoms): 25 s on 16 vCPUs (AMD EPYC).", "RPBE single point, with a search for lower electronic states, in the DFT code, 4 runs (81 atoms): 103 to 165 s each on 8 vCPUs (AMD EPYC).", "r²SCAN single point, with a search for lower electronic states, in the DFT code, 3 runs (162 to 432 atoms): 28 to 51 s each on one H100.", "r²SCAN single point, with a search for lower electronic states, in the DFT code, 8 runs (162 atoms): 337 to 1,216 s each on 16 vCPUs (AMD EPYC, AMD EPYC 9755, Intel Xeon).", "PBEsol single point, with a search for lower electronic states, in the DFT code (162 atoms): 210 s on 16 vCPUs (Intel Xeon).", "PBEsol single point, with a search for lower electronic states, in the DFT code, 2 runs (162 atoms): 17 to 22 s each on one H200.", "RPBE single point, with a search for lower electronic states, in the DFT code (162 atoms): 227 s on 16 vCPUs (Intel Xeon).", "RPBE single point, with a search for lower electronic states, in the DFT code, 6 runs (162 to 432 atoms): 19 to 31 s each on one H100.", "r²SCAN single point, with a search for lower electronic states, in the DFT code (162 atoms): 35 s on one H200.", "PBEsol single point, with a search for lower electronic states, in the DFT code, 4 runs (162 to 432 atoms): 23 to 33 s each on one H100.", "r²SCAN relaxation (432 atoms): 12 s on one H100."]}